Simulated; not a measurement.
{"formula": "CeHfV2O6", "space_group": "P1", "property": "relaxed structure and formation energy", "method": {"name": "r²SCAN+U (U = 1 eV on Ce and 1 eV on V)", "program": "dft", "known_error": "On oxides and halides of Ce and uranium in our tests, it missed measured formation enthalpies by 0.04 eV per atom on average."}, "notes": ["A learned potential took the relaxation's first steps, and DFT finished it. No distortion of lower symmetry was looked for, except any that an order of spins or orbitals brings, so the crystal may be unstable against one.", "The values with spin–orbit coupling rest on a further run, with no atom moved and the spins started along c. All the others leave it out.", "The hull is built from a list of measured and predicted phases of these elements, in the same method. Most of those were relaxed by a learned potential and then loosely by DFT, which in a few left the potential's cell as it was.", "The energies of the metals with a U, and of O₂, F₂ and Cl₂, each have a shift that is fitted to measured formation enthalpies.", "A label such as V1 counts that element's sites, in the structure's order.", "The formation energy is relative to Ce's fitted energy, hcp Hf, V's fitted energy and O₂'s fitted energy.", "Our list of phases has no other structure of this formula, so none was compared.", "Its gap is called direct or indirect in the zone of the magnetic cell, which is twice as large as the crystal's primitive cell and folds its bands.", "The formation energy isn't corrected for spin–orbit coupling.", "In our tests on oxides, the gap in r²SCAN with a U missed measured ones by 0.5 eV on average, and was about as often too wide as too narrow.", "r²SCAN+U can choose the wrong magnetic order, or give one to a crystal that really has none."], "caution": "Some of these results are doubtful; see the notes after them.", "structure": {"cell": {"a": 5.381, "b": 5.413, "c": 5.704, "alpha": 117.52, "beta": 90.31, "gamma": 119.4}, "sites": [["Ce", "1a", 0, 0, 0], ["Hf", "1a", 0.5184, 0.0357, 0.554], ["V", "1a", 0.2159, 0.4394, 0.6544], ["V", "1a", 0.7241, 0.4487, 0.1714], ["O", "1a", 0.1277, 0.57, 0.3973], ["O", "1a", 0.3736, 0.3133, 0.8627], ["O", "1a", 0.4429, 0.2754, 0.3953], ["O", "1a", 0.5574, 0.9383, 0.8691], ["O", "1a", 0.8238, 0.9478, 0.3924], ["O", "1a", 0.9387, 0.4898, 0.8615]], "relaxed_in": "r²SCAN+U (U = 1 eV on Ce and 1 eV on V)", "before_relaxation": {"source": "a calculated one from the Alexandria database", "space_group": "R3", "cell": {"a": 5.468, "c": 14.706}, "sites": [["Ce", "3a", 0, 0, 0], ["Hf", "3a", 0, 0, 0.4919], ["V", "3a", 0, 0, 0.2889], ["V", "3a", 0, 0, 0.7919], ["O", "9b", 0.019, 0.3502, 0.5504], ["O", "9b", 0.03, 0.7288, 0.3899]]}}, "values": {"formation_energy_eV_per_atom": -3.152, "energy_above_hull_meV_per_atom": 73, "band_gap_eV": 0.7, "gap_is_direct": true, "least_direct_gap_eV": 0.7, "density_g_per_cm3": 7.0, "volume_Å3_per_atom": 12.24, "magnetic_order": "antiferromagnetic", "kind_of_order_is_decided_in_this_method": false, "net_moment_μB_per_formula_unit": 0.0, "band_gap_with_spin_orbit_eV": 0.66, "dimensions_of_bonding": 3, "is_polar": true, "nearest_neighbours_Å": {"V–O": 1.95, "Hf–O": 2.04, "Ce–O": 2.3}, "neighbours": {"Ce": "6 O at 2.30 to 2.56 Å [CeO₆ octahedron, uneven bonds, angles 68 to 113°; 3 more O at 3.23 to 3.28 Å]", "Hf": "6 O at 2.04 to 2.18 Å [HfO₆ octahedron, angles 77 to 108°]", "V1": "6 O at 1.95 to 2.13 Å [VO₆ octahedron, angles 80 to 97°]", "V2": "6 O (1 at 2.13, 3 at 2.14 and 2 at 2.15 Å) [VO₆ octahedron, angles 77 to 98°]", "O1, O2, O3, O4, O5 and O6": "2 V at 1.95 to 2.15 Å, 1 Hf at 2.04 to 2.18 Å and 1 Ce at 2.30 to 2.56 Å"}, "shortest_distances_of_other_pairs_Å": {"Hf–V": 2.98, "Ce–V": 3.16, "Ce–Hf": 3.75, "V–V": 3.84}, "lowest_mixture_of_other_formulas": [{"formula": "Ce2Hf2O7", "space_group": "Fd-3m", "share_of_atoms": 0.55, "formation_energy_eV_per_atom": -3.937, "structure_is_by_analogy": true}, {"formula": "V5O6", "space_group": "P-1", "share_of_atoms": 0.275, "formation_energy_eV_per_atom": -2.315, "structure_is_from": "our own calculations"}, {"formula": "V3O4", "space_group": "I4_1md", "share_of_atoms": 0.175, "formation_energy_eV_per_atom": -2.413, "structure_is_by_analogy": true}], "energy_above_that_mixture_meV_per_atom": 73}, "notes_on_the_results": {"notes": ["The crystal's relaxation began in space group R3 with 10 atoms in the primitive cell, and didn't keep that symmetry.", "Through its 6 O, Ce shares a face with 1 V, edges with 3 V, and corners with 6 Hf and 3 V. Through its 6 O, Hf shares a face with 1 V, edges with 3 V, and corners with 6 Ce and 3 V. Through its 6 O, V1 shares a face with 1 Ce, edges with 3 Hf, and corners with 3 Ce and 6 V (V–O–V 134 to 150°). Through its 6 O, V2 shares a face with 1 Hf, edges with 3 Ce, and corners with 3 Hf and 6 V (V–O–V 134 to 150°).", "Occupations of the f and d shells' natural orbitals, out of 1 for each spin, with U = 1 eV on Ce and 1 eV on V: Ce, majority 0.98, 0.04, 0.03, 0.02, 0.01 × 3 and minority 0.03 × 2, 0.02 × 2, 0.01 × 3; V2, majority 0.95 × 2, 0.94, 0.16, 0.15 and minority 0.13 × 2, 0.05, 0.04 × 2; V1, majority 0.98 × 2, 0.28, 0.21, 0.16 and minority 0.22, 0.19, 0.11, 0.08, 0.07.", "The electrons with a U may settle in several states, and this is the lowest that a search found in this cell. The orbitals with a U have less symmetry than the starting structure, and the atoms were free to follow. An order of f orbitals can distort a crystal far more here than it really does. The moment on Ce is the spin alone, without the orbital moment, which opposes the spin and is usually larger. The magnetic order is in doubt, since the runs that ranked the orders may have filled the orbitals differently."]}, "run_times": {"relaxation_and_ground_state": ["The learned potential PET-OMat, first guess at the structure, which DFT may not use (10 atoms): 9 s on 4 vCPUs (AMD EPYC).", "r²SCAN+U single point, 13 runs: from 26 s to 9.4 min (both of those: 20 atoms, 25 k-points, spin-polarised, light settings) on 4 vCPUs (Intel Xeon), summing to 26 min.", "r²SCAN+U single point, 16 runs (spin-polarised): from 14 s (20 atoms, 81 k-points, light settings) to 46 min (40 atoms, 64 k-points, light settings) on 16 vCPUs, summing to 92 min.", "r²SCAN+U search for the lowest filling of the orbitals, 2 runs (spin-polarised, light settings): 61 s (20 atoms, 16 k-points) and 96 s (10 atoms, 25 k-points) on 4 vCPUs (Intel Xeon).", "r²SCAN+U relaxation, 4 runs (spin-polarised): from 2.2 min (10 atoms, 9×9×9 k-mesh, 2 steps) to 62 min (20 atoms, 81 k-points, 12 steps) on 16 vCPUs (Intel Xeon), summing to 70 min.", "r²SCAN+U relaxation, 2 runs (20 atoms, spin-polarised): 29 min (96 k-points, 10 steps) and 31 min (196 k-points, 5 steps) on 32 vCPUs (Intel Xeon).", "r²SCAN+U relaxation, with its SCF unconverged, 3 runs (20 atoms, spin-polarised): from 6.4 min (81 k-points) to 23 min (196 k-points) on 16 vCPUs (Intel Xeon), summing to 41 min.", "r²SCAN+U single point with band energies, 3 runs (20 atoms, spin-polarised): from 1.7 min (60 k-points, bands at 15 k-points) to 4.5 min (196 k-points, bands at 22 k-points) on 16 vCPUs, summing to 9.7 min.", "r²SCAN+U+SOC single point with band energies (20 atoms, 60 k-points, bands at 15 k-points): 24 min on 16 vCPUs (Intel Xeon).", "Together these used 97 vCPU-hours."]}}